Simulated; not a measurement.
{"formula": "Rb3Ba2NpS6", "space_group": "C2/m", "property": "altermagnetism and spin splitting", "method": {"name": "r²SCAN+rVV10", "program": "dft", "known_error": "Its classing of a given order agreed with a second analysis for all 137 antiferromagnets in our tests, so it is as sure as the calculated order and structure."}, "notes": ["These values belong to the calculated collinear order, which may well not be the real one, and another order would have others.", "In the calculated order, spins are opposed in all of the Np–Np pairs at 7.61 Å and in none at 7.63 Å. The real crystal's pattern can be another.", "The values leave out spin–orbit coupling.", "The remaining notes are on the crystal's structure and ground state.", "A partly filled 5f shell has several states in r²SCAN, and a calculation can end in one that is up to 0.1 eV per atom above the lowest, with another gap and another ranking of the magnetic orders.", "The moments on neptunium are the spins alone, without the orbital moment, which opposes the spin and is usually as large or larger. The real moments on neptunium, and their order, may be quite different, or they may vanish.", "r²SCAN puts the filled 5f levels of neptunium too high and the empty ones too low, so the real gap may be much wider than r²SCAN's.", "r²SCAN+rVV10 can choose the wrong magnetic order, or give one to a crystal that really has none."], "caution": "The crystal's structure or ground state is in some doubt; see the notes after the results.", "structure": {"cell": {"a": 7.627, "b": 13.172, "c": 7.959, "beta": 108.77}, "sites": [["Rb", "2a", 0, 0, 0], ["Rb", "4g", 0, 0.3272, 0], ["Ba", "4h", 0, 0.1665, 0.5], ["Np", "2d", 0, 0.5, 0.5], ["S", "4i", 0.2851, 0, 0.7025], ["S", "8j", 0.2115, 0.3565, 0.7032]], "relaxed_in": "r²SCAN+rVV10", "starting_structure": "a calculated one from the Alexandria database"}, "values": {"is_altermagnet": false, "largest_spin_moment_within_a_sphere_μB": 2.4}, "ground_state": {"method": "r²SCAN+rVV10", "program": "dft", "energy_above_hull_meV_per_atom": 17, "magnetic_order": "antiferromagnetic", "kind_of_order_is_decided_in_this_method": false}, "notes_on_the_results": {"notes": ["It isn't an altermagnet, since a translation takes one spin's atoms to the other's, which makes the two spins' bands the same at every k-point. None of the orders that were searched is one.", "The remaining notes are on the crystal's structure and ground state.", "The magnetic order is undecided, since the lowest states are too close to rank with confidence. The spins lie 7.6 Å or more apart and hardly couple, so they would be paramagnetic at all but the lowest temperatures.", "The gap depends on the order: in r²SCAN+rVV10 and on the same k-points, another state, with a net moment of 2.0 μB per formula unit, has a gap that is 0.07 eV narrower."]}}